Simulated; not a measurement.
{"formula": "BaTi2O5", "space_group": "Pnma", "property": "dielectric response", "method": {"name": "r²SCAN perturbation theory, at 0 K", "program": "dft", "known_error": "In our tests against measurements, in r²SCAN, electronic permittivities under 5, in transition metals' compounds, were typically 10% off (4 crystals), and static ones under 20 were 4% off (85, mostly measured at room temperature)."}, "notes": ["The indices and the reflectance, at normal incidence, hold well below the gap and above the vibrations, and the polarisability is by Clausius and Mossotti's relation. A single permittivity is a mean over directions, and the single index and the reflectance follow from the mean electronic permittivity. The principal indices are listed lowest first, and the birefringence is their spread.", "Tensors have x along a and y in the plane of a and b, and a Born tensor is that of the atom at its site's listed position, with a row for each direction of the field. An element's sites are numbered in the structure's order.", "The listed frequencies are harmonic, at Γ and transverse, with each degenerate set given once. Stability away from Γ wasn't calculated.", "The remaining notes are on the crystal's structure and ground state.", "In a wide-gap oxide of Ti, V, Nb, Ta, Mo or W, the gap in r²SCAN is typically 0 to 15% below the measured edge of absorption, by our tests."], "values": {"static_permittivity": 18.8, "electronic_permittivity": 4.37, "ionic_permittivity": 14.4, "refractive_index": 2.09, "principal_refractive_indices": [2.069, 2.096, 2.106], "birefringence": 0.036, "reflectance_below_the_gap": 0.125, "electronic_polarisability_Å3_per_formula_unit": 13.9, "static_permittivity_tensor": [[15.0, 0, 0], [0, 25.0, 0], [0, 0, 16.3]], "electronic_permittivity_tensor": [[4.28, 0, 0], [0, 4.43, 0], [0, 0, 4.39]], "born_charges_e": [{"site": "Ba", "mean": 2.84, "tensor": [[2.93, 0, -0.16], [0, 2.76, 0], [0.23, 0, 2.82]]}, {"site": "Ti1", "mean": 4.54, "tensor": [[4.13, 0, 0.04], [0, 5.19, 0], [0.46, 0, 4.29]]}, {"site": "Ti2", "mean": 5.06, "tensor": [[4.68, 0, 0.27], [0, 5.13, 0], [0.39, 0, 5.36]]}, {"site": "O1", "mean": -2.17, "tensor": [[-3.44, 0, 0.29], [0, -1.47, 0], [-0.11, 0, -1.62]]}, {"site": "O2", "mean": -2.64, "tensor": [[-1.16, 0, 0.37], [0, -4.27, 0], [0.45, 0, -2.49]]}, {"site": "O3", "mean": -2.71, "tensor": [[-2.21, 0, -1.15], [0, -1.6, 0], [-1.17, 0, -4.33]]}, {"site": "O4", "mean": -2.68, "tensor": [[-1.25, 0, -0.32], [0, -4.25, 0], [-0.38, 0, -2.54]]}, {"site": "O5", "mean": -2.22, "tensor": [[-3.68, 0, -0.7], [0, -1.49, 0], [-0.47, 0, -1.5]]}], "infrared_active_frequencies_cm-1": [78, 92, 107, 113, 129, 139, 166, 169, 196, 203, 235, 256, 262, 276, 284, 291, 295, 297, 311, 343, 351, 393, 409, 430, 457, 474, 484, 515, 520, 567, 646, 656, 677, 740, 747, 887, 905], "permittivity_that_each_adds": [0.2, 0.12, 1.04, 2.14, 0.12, 0.0, 0.22, 0.01, 0.0, 0.11, 0.02, 0.0, 5.25, 0.57, 0.11, 0.0, 0.21, 0.02, 0.07, 0.15, 0.0, 1.16, 0.09, 0.91, 0.23, 0.13, 0.63, 0.0, 0.05, 0.0, 0.08, 0.19, 0.09, 0.43, 0.05, 0.01, 0.01], "other_optical_frequencies_cm-1": [68, 69, 76, 90, 91, 95, 108, 112, 116, 117, 137, 140, 140, 155, 175, 193, 195, 195, 199, 228, 232, 253, 262, 265, 269, 283, 288, 288, 292, 293, 302, 302, 305, 308, 355, 387, 395, 397, 407, 410, 422, 443, 463, 488, 510, 513, 571, 571, 575, 602, 685, 717, 800, 823, 826, 886], "highest_polar_longitudinal_frequency_cm-1": 912}, "measured": ["Measured on BaTi2O5 (C2): highest zone-centre phonon 881.5 cm⁻¹ (confocal Raman).", "Measured on BaTi2O5 (C2): static permittivity 182 (ceramic, 253 K, at 1 MHz).", "Measured on BaTi2O5 (C2): static permittivity 42 (ceramic, at 10 GHz).", "Measured on BaTi2O5 (C2): static permittivity 200 (ceramic, 293 K, at 1 MHz)."], "structure": {"cell": {"a": 10.31, "b": 3.918, "c": 10.913}, "sites": [["Ba", "4c", 0.05, 0.25, 0.177], ["Ti", "4c", 0.1469, 0.25, 0.5923], ["Ti", "4c", 0.2662, 0.25, 0.8974], ["O", "4c", 0.0996, 0.25, 0.9247], ["O", "4c", 0.1991, 0.25, 0.4169], ["O", "4c", 0.2655, 0.25, 0.7201], ["O", "4c", 0.3258, 0.25, 0.0694], ["O", "4c", 0.4895, 0.25, 0.8507]], "relaxed_in": "r²SCAN", "starting_structure": "a calculated one from the Materials Project"}, "ground_state": {"method": "r²SCAN", "program": "dft", "energy_above_hull_meV_per_atom": 1, "magnetic_order": "none"}, "notes_on_the_results": {"notes": ["Of the 14.4 that the ions add to the mean permittivity, 5.25 comes from the vibration at 262 cm⁻¹ (kinetic energy 69% O and 31% Ti), 2.14 from that at 113 cm⁻¹ (48% Ba, 29% O and 23% Ti) and 1.16 from that at 393 cm⁻¹ (51% O and 49% Ti). The lowest vibration that adds 0.1 or more is at 78 cm⁻¹ (95% Ba), and adds 0.20. The polar vibrations' mean frequency, weighted by what each adds and taken over inverse squares, is 182 cm⁻¹.", "The lowest optical vibration's kinetic energy is 82% Ba and 10% O, and the highest one's 75% O and 25% Ti.", "The structure's symmetry forbids piezoelectricity."]}, "run_times": {"this_property": ["r²SCAN DFPT Γ-point phonons, permittivity and Born charges with their ground state (32 atoms, 24 k-points, 96-point k-mesh for the field's response in a reduced basis): 8.7 min on 16 vCPUs (AMD EPYC)."]}}